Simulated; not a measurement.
{"formula": "RaYb2F8", "space_group": "C2/m", "property": "Bader charges", "method": {"name": "r²SCAN, with Bader's analysis of the density", "program": "our DFT code", "known_error": "In our tests on over 100 crystals, our DFT code's and VASP's mean charges of an element differed by 0.01 e in the median, and by about 0.3 e at most, in perchlorates, where our DFT code's match a calculation with all the electrons."}, "notes": ["A Bader charge is not an oxidation state: in a salt it's usually smaller, and in an alloy it also counts how the atoms share the space.", "Our own script averages the atoms' charges, and gives any maximum of the density on a bond between two like atoms of a non-metal or metalloid to those atoms.", "The values leave out spin–orbit coupling.", "The remaining notes are on the crystal's structure and ground state.", "One compound that might be among its lowest competing phases, Ra₄Yb₃F₁₇ (structure by analogy, space group P1, with 48 atoms in its primitive cell), went uncalculated, so the energy above the hull may be too low.", "Nearly all the compounds of Ra from which the hull is built are copies of like elements' compounds, so a missing competing phase is likelier than usual.", "r²SCAN binds trivalent Yb too weakly, by about 0.6 eV for each Yb atom beyond its usual error, and divalent YbCl₂ by 0.4, in our tests against measurement. It also puts Yb's filled 4f levels too high, which narrows the gap of a compound of divalent Yb or closes it.", "Beside the open 4f shell of trivalent Ce, Eu or Yb, the gap in r²SCAN usually opens at the 4f levels, and was 4 to 8 times too narrow in our tests on five oxides.", "With spin–orbit coupling a gap in r²SCAN is usually too narrow, so it needn't be nearer the real one than the gap without.", "r²SCAN can choose the wrong magnetic order, or give one to a crystal that really has none."], "caution": "The crystal's structure or ground state is in some doubt; see the notes after the results.", "values": {"mean_charges_e": {"Ra": 1.79, "Yb": 2.35, "F": -0.81}, "mean_basin_volumes_Å3": {"Ra": 25.6, "Yb": 11.5, "F": 13.2}}, "structure": {"cell": {"a": 6.926, "b": 10.541, "c": 4.273, "beta": 98.36}, "sites": [["Ra", "2a", 0, 0, 0], ["Yb", "4h", 0, 0.3254, 0.5], ["F", "4g", 0, 0.2678, 0], ["F", "4i", 0.3981, 0, 0.2339], ["F", "8j", 0.1873, 0.1433, 0.5594]], "relaxed_in": "r²SCAN", "starting_structure": "a guess, made by putting other elements into another crystal's structure, with its cell estimated from like compounds, by learned potentials and a fit to DFT's volumes"}, "ground_state": {"method": "r²SCAN", "program": "our DFT code", "energy_above_hull_meV_per_atom": 0, "magnetic_order": "ferromagnetic", "kind_of_order_is_decided_in_this_method": false}, "notes_on_the_results": {"notes": ["The remaining notes are on the crystal's structure and ground state.", "The magnetic order is undecided, since the lowest states are too close to rank with confidence."]}, "run_times": {"this_property": ["Our DFT code, r²SCAN single point with Bader charges (11 atoms, 288 k-points, spin-polarised): 71 s on 16 vCPUs (Intel Xeon)."]}}